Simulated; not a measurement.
{"formula": "Bi4SbS7", "space_group": "Cm", "property": "plasma frequency and Fermi velocity", "method": {"name": "r²SCAN+rVV10", "program": "The DFT code and BoltzTraP2 26.3.1", "known_error": "In our tests on 28 metals, its plasma frequencies missed the measured ones by 13% in the median and were mostly too high, most of all in the magnets Fe and FeSn, at 1.7 and 2.6 times the measured."}, "notes": ["BoltzTraP2 interpolated the bands from 514 irreducible k-points. The sums over the Fermi surface are at 300 K, without spin–orbit coupling. The plasma frequency is Drude's, unscreened. All electrons are taken to have one mean free path λ, which isn't calculated. Correlations that make electrons heavier are left out."], "structure": {"cell": {"a": 13.025, "b": 4.12, "c": 11.749, "beta": 104.81}, "sites": [["Bi", "2a", 0, 0, 0], ["Bi", "2a", 0.1114, 0, 0.4412], ["Bi", "2a", 0.3122, 0, 0.1821], ["Bi", "2a", 0.6869, 0, 0.8253], ["Sb", "2a", 0.8709, 0, 0.5625], ["S", "2a", 0.0463, 0, 0.7834], ["S", "2a", 0.2692, 0, 0.645], ["S", "2a", 0.344, 0, 0.9601], ["S", "2a", 0.4949, 0, 0.5039], ["S", "2a", 0.6564, 0, 0.0486], ["S", "2a", 0.7351, 0, 0.3633], ["S", "2a", 0.9538, 0, 0.2198]], "relaxed_in": "r²SCAN+rVV10", "starting_structure": "a calculated one from the Alexandria database"}, "values": {"plasma_frequency_eV": 2.63, "rms_fermi_velocity_1e5_m_per_s": 4.66, "resistivity_times_mean_free_path_1e-16_ohm_m2": 36.4, "lowest_plasma_frequency_eV": 1.18, "highest_plasma_frequency_eV": 3.58, "resistivity_times_mean_free_path_along_best_axis_1e-16_ohm_m2": 22.9, "resistivity_times_mean_free_path_along_worst_axis_1e-16_ohm_m2": 116}, "ground_state": {"method": "r²SCAN+rVV10", "program": "dft", "energy_above_hull_meV_per_atom": 87, "magnetic_order": "none"}, "notes_on_the_results": {"notes": ["The plasma frequency is 3.58 eV along b, 2.57 at 4° from a and 1.18 at 4° from the normal to the ab plane, with a root mean square of 2.63. On their own k-mesh, these sums have 0.31 states per eV and atom at the Fermi level.", "The resistivity times λ is 22.9 × 10⁻¹⁶ Ω m² along b, 33.3 at 4° from a and 116 at 4° from the normal to the ab plane, with a harmonic mean of 36.4.", "The remaining notes are on the crystal's structure and ground state.", "The ground state's Fermi level lies about 0.7 eV above a gap of about 0.7 eV, with 1 electron between them for every 12 atoms."]}, "run_times": {"this_property": ["r²SCAN+rVV10 single point with band energies, 5 runs (12 atoms, 150 k-points): from 16 s (bands at 69 k-points) to 44 s (bands at 514 k-points) on 16 vCPUs (AMD EPYC), summing to 2.8 min.", "BoltzTraP2, band interpolation and Boltzmann transport, 3 runs (12 atoms, 5 bands): from 2 s (69 irreducible k-points) to 3 s (514 irreducible k-points) on 4 vCPUs, summing to 8 s.", "Together these used 45 vCPU-minutes."]}}